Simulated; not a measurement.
{"formula": "SrCuAs", "space_group": "P6_3/mmc", "property": "point defect", "of": {"defect": "Cu vacancy"}, "method": {"name": "HSE06 supercell at one k-point, with the atoms held where r²SCAN left them after a search in PBEsol, and corrected for its size", "program": "VASP 6.6.1, with our DFT code for the band gap and the permittivities, and pydefect 0.10.1 for the correction", "known_error": "This sort of defect wasn't checked systematically, but donors' levels deeper than 0.1 eV were 0.3 eV from measured ones on average, and anion vacancies' 0.5 eV."}, "notes": ["Charges from +1 to −1 were calculated, in a supercell of 48 atoms whose images lie 11.2 Å apart. There, at one mean-value k-point, away from Γ, VASP relaxed six defect structures with PBEsol, and then, with r²SCAN, the best at each charge that the defect held. A relaxation stops, often at its first step in the second functional, once it is predicted to gain under 4 meV more in the first or 8 meV in the second, and that gain is counted. One that runs out of steps may have up to 50 meV left. The size correction (after Kumagai and Oba) uses a static permittivity of 16.5 to 19.2 by axis.", "A shallow level's depth isn't the hybrid's own, since the model takes its mass and permittivity from the study in r²SCAN."], "caution": "Some of these results are doubtful; see the notes after them.", "structure": {"cell": {"a": 4.248, "c": 8.566}, "sites": [["Sr", "2a", 0, 0, 0], ["Cu", "2c", "1/3", "2/3", 0.25], ["As", "2d", "1/3", "2/3", 0.75]], "relaxed_in": "r²SCAN", "starting_structure": "a calculated one from the Materials Project"}, "values": {"host_band_gap_eV": 0.54, "stable_charges": [0, -1], "transition_levels": [{"charges": "0/-1", "above_valence_band_eV": 0.0, "below_conduction_band_eV": 0.54, "kind": "shallow acceptor"}]}, "ground_state": {"method": "r²SCAN", "program": "our DFT code", "energy_above_hull_meV_per_atom": 0, "magnetic_order": "none"}, "notes_on_the_results": {"notes": ["VASP then ran HSE06 on two of the defect's structures and on the perfect cell, with the atoms held. Those are the states that were stable in r²SCAN or might become so, and the hybrid hasn't tested any other charge. The valence-band top is the perfect cell's highest level, moved by r²SCAN's step from its k-point to the true top, and the gap of 0.5 eV is HSE06's by our DFT code.", "As the Fermi level rises through the gap, the defect's charge goes from 0 to −1. (0/−1) is shallow: no deeper state of its hole was found, and a hydrogen-like model with a calculated band mass of 0.22 free-electron masses binds it by under 0.01 eV. No positive state was found to be stable in the gap.", "Counting from the valence-band top, the study from r²SCAN's energies, in the same gap, has (0/−1) shallow, under 0.01 eV from the valence-band top by a hydrogen-like model.", "At a charge of −1, its 3 nearest As (at first 2.45 Å away) move about 0.05 Å outwards.", "In HSE06 some of the charge is in a band at a charge of 0, so that state is left out.", "These further numbers aren't settled. A state at a charge of 0 isn't counted, since some of the charge is in a band. If it is counted, then by HSE06's own states, at 0 and −1, (0/−1) lies 0.18 eV inside the valence band. The energy of so spread a hole depends on the cell. At its one k-point, the perfect crystal's highest filled level lies 0.48 eV below the valence-band top, and the hole gains up to 0.12 eV by exchange with itself.", "With so narrow a gap in r²SCAN the bands are far from parabolic, so the band mass is rough, and so is a shallow level's depth.", "The remaining notes are on the crystal's structure and ground state.", "In r²SCAN, a gap as narrow as this crystal's is often half the real one, or less."]}, "run_times": {"this_property": ["Our DFT code, r²SCAN single point (6 atoms, 81 k-points): 6 s on 4 vCPUs (AMD EPYC).", "Our DFT code, HSE06 single point with band energies, 2 runs (6 atoms, 196 k-points): 44 s (bands at 3 k-points) and 57 s (bands at 1 k-point) on 16 vCPUs (AMD EPYC).", "Our DFT code, r²SCAN single point with band energies (6 atoms, 196 k-points, bands at 4 k-points): 8 s on 4 vCPUs (AMD EPYC).", "Our DFT code, r²SCAN DFPT Γ-point phonons, permittivity and Born charges with their ground state (6 atoms, 405 k-points, further k-points of its own for the field's response): 66 s on 16 vCPUs (AMD EPYC).", "pydefect, finite-size charge corrections, 6 runs: 2 s each on 4 vCPUs, summing to 12 s.", "Its runs, timed or not, include those on the perfect crystal, and the semilocal search for the defect's structures."]}}